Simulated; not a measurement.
{"formula": "LaAl3(BO3)4", "space_group": "R32", "property": "vacancy", "of": {"defect": "O vacancy", "site": ["O", "18f", 0.0345, 0.2225, 0.195], "charge": 0}, "method": {"name": "r²SCAN supercell, relaxed in a fixed cell", "program": "dft", "known_error": "In 25 pure metals the vacancy's energy was 0.3 eV from the measured one on average and up to 1.1 eV off, and O's in twelve oxides 0.8 eV and up to 1.9; no alloy or metallic compound was checked, and of magnetic compounds only two oxides, whose O vacancies were 0.3 and 0.9 eV too high."}, "notes": ["It is in a supercell of 120 atoms that repeats every 11.1 Å.", "In the compound the chemical potential of O is at most its element's, and wherever it is lower, the vacancy costs less by as much.", "Only the neutral defect was calculated, though in a crystal with a gap a charged one may cost less.", "An element's sites are numbered in the order in which the structure lists them.", "The remaining notes are on the crystal's structure and ground state.", "The gap in r²SCAN is typically 20 to 30% too narrow, by our tests."], "structure": {"cell": {"a": 9.366, "c": 7.357}, "sites": [["La", "3a", 0, 0, 0], ["Al", "9d", 0.5567, 0, 0], ["B", "3b", 0, 0, 0.5], ["B", "9e", 0.4402, 0, 0.5], ["O", "9e", 0.589, 0, 0.5], ["O", "9e", 0.8514, 0, 0.5], ["O", "18f", 0.0345, 0.2225, 0.195]], "relaxed_in": "r²SCAN", "starting_structure": "a calculated one from the Alexandria database"}, "values": {"formation_energy_with_its_atom_put_in_its_element_eV": 6.73, "the_same_with_no_atom_moved_eV": 7.05, "element_as": "O₂ molecules", "change_of_net_moment_muB": 0.0}, "ground_state": {"method": "r²SCAN", "program": "dft", "energy_above_hull_meV_per_atom": 0, "magnetic_order": "none"}, "notes_on_the_results": {"notes": ["Of the sites that DFT relaxed, the cheapest is O3.", "Relaxing moves the nearest atom, B, by 0.21 Å inwards.", "The crystal's gap in r²SCAN is 5.41 eV, and the vacancy leaves 2.0 electrons in it, about 1.6 eV above the valence band. Its empty levels lie down to about 0.3 eV under the conduction band.", "A learned potential (PET-OMat) gave DFT its first guesses, and found no other low minimum by pushing the atoms around this vacancy. Also relaxed: O2, 0.73 eV higher (its largest move is B's 0.13 Å and its highest filled level lies about 2.2 eV above the valence band). A further site was relaxed only with that potential, which can't rule out O1."]}, "run_times": {"this_property": ["The learned potential PET-OMat, relaxations of a supercell with a vacancy (119 atoms, 3 defect positions): 3.3 min on 16 vCPUs (AMD EPYC).", "r²SCAN relaxation in a fixed cell, 4 runs (8 k-points): from 38 s (120 atoms, 5 steps) to 1.8 min (119 atoms, 15 steps) on 16 vCPUs (Intel Xeon), summing to 4.4 min.", "r²SCAN single point, 9 runs (119 atoms): from 41 s (8 k-points) to 2.7 min (3×3×3 k-mesh) on 16 vCPUs (Intel Xeon), summing to 11 min.", "r²SCAN single point, 2 runs (20 atoms): 17 s (48 k-points) and 38 s (162 k-points) on 4 vCPUs (Intel Xeon).", "Together these used 5.0 vCPU-hours.", "Its runs, timed or not, include those on the perfect crystal, but not any shared ones behind its element's energy."]}}